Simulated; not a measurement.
{"formula": "Ba5Pt5Zn2", "space_group": "C2/m", "property": "electric field gradients and quadrupole couplings", "method": {"name": "r²SCAN", "program": "dft", "known_error": "These runs use's own PAW data, which differ from the ground state's."}, "notes": ["The gradients are for atoms at rest. Vzz is the tensor's principal value of largest size. A coupling is the size of eQVzz/h, for the isotope's tabulated quadrupole moment Q (Stone, IAEA, INDC(NDS)-0833, 2021). A site's number counts its element's sites in the structure's order.", "Spin–orbit coupling is left out, which can move the gradients at and beside Pt. In our tests it moved some heavy elements' by next to nothing, and Bi's in Bi₂Se₃ by over half."], "caution": "Some of these results are doubtful; see the notes after them.", "values": {"sites": {"Ba1": {"Vzz_1e21_V_per_m2": -8.27, "asymmetry": 0.31, "isotope": "137Ba", "quadrupole_coupling_size_MHz": 47.2, "highest_NQR_line_MHz": 24.0}, "Ba2": {"Vzz_1e21_V_per_m2": 11.6, "asymmetry": 0.69, "isotope": "137Ba", "quadrupole_coupling_size_MHz": 66.0, "highest_NQR_line_MHz": 35.5}, "Ba3": {"Vzz_1e21_V_per_m2": -6.92, "asymmetry": 0.83, "isotope": "137Ba", "quadrupole_coupling_size_MHz": 39.5, "highest_NQR_line_MHz": 21.9}, "Pt1": {"Vzz_1e21_V_per_m2": -33.1, "asymmetry": 0.12, "Vzz_axis": "towards a neighbouring Pt"}, "Pt2": {"Vzz_1e21_V_per_m2": 26.4, "asymmetry": 0.82, "Vzz_axis": "at 87° to its shortest bond (to Zn)"}, "Pt3": {"Vzz_1e21_V_per_m2": -15.7, "asymmetry": 0.02, "Vzz_axis": "towards a neighbouring Zn"}, "Zn": {"Vzz_1e21_V_per_m2": 9.8, "asymmetry": 0.24, "isotope": "67Zn", "quadrupole_coupling_size_MHz": 28.9, "highest_NQR_line_MHz": 8.57}}}, "structure": {"cell": {"a": 15.814, "b": 4.289, "c": 12.367, "beta": 127.49}, "sites": [["Ba", "2a", 0, 0, 0], ["Ba", "4i", 0.3222, 0, 0.4165], ["Ba", "4i", 0.3667, 0, 0.1711], ["Pt", "2c", 0, 0, 0.5], ["Pt", "4i", 0.0613, 0, 0.3309], ["Pt", "4i", 0.308, 0, 0.8598], ["Zn", "4i", 0.3877, 0, 0.7305]], "relaxed_in": "r²SCAN", "starting_structure": "a calculated one from the Alexandria database"}, "ground_state": {"method": "r²SCAN", "program": "dft", "energy_above_hull_meV_per_atom": 67, "magnetic_order": "none"}, "notes_on_the_results": {"notes": ["By Löwdin's projections in the DFT code, Pt1's d orbitals hold 9.18 electrons, and dxy + dx²−y² − (dxz + dyz)/2 − dz² is +0.11, with z along the axis of Vzz; Pt2's d orbitals hold 9.24 electrons, and dxy + dx²−y² − (dxz + dyz)/2 − dz² is −0.02, with z along the axis of Vzz; Pt3's d orbitals hold 9.28 electrons, and dxy + dx²−y² − (dxz + dyz)/2 − dz² is +0.03, with z along the axis of Vzz. These counts move charge from anions to cations, so they compare only between sites with like neighbours, and to about 0.03 electron. A positive imbalance makes Vzz more positive, but uneven p orbitals, which aren't counted, often outweigh it.", "The gradient at Pt1, Pt2 and Pt3 is what is left of large parts that cancel.", "At Ba1, Ba2, Ba3 and Zn, a coarser mesh of k-points may change the gradient by up to a quarter, or by 0.04 × 10²¹ V/m² where it is small.", "We haven't compared a gradient at Pt1, Pt2 and Pt3 with measurement, so the known error doesn't cover it.", "Where the asymmetry is near 1, Vzz's sign and axis say little."]}, "run_times": {"this_property": ["r²SCAN single point with electric field gradients (12 atoms, 675 k-points): 38 s on 16 vCPUs (Intel Xeon).", "r²SCAN single point with electric field gradients on a coarser k-mesh as a check (12 atoms, 300 k-points): 50 s on 4 vCPUs (Intel Xeon).", "r²SCAN single point (12 atoms, 300 k-points): 29 s on 16 vCPUs (Intel Xeon).", "Together these used 21 vCPU-minutes."]}}